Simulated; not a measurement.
{"formula": "HfAl3", "space_group": "I4/mmm", "property": "relaxed structure and ground state", "method": {"name": "AM05", "program": "VASP 6.6.1", "in_general": "The crystal is relaxed with density functional theory in VASP, a plane-wave PAW code, using AM05, a GGA functional, with spin. DFT starts from a learned potential's guess (PET-MAD or PET-OMat) where that lies near the starting structure, and from the starting structure too where the guess goes far. A few collinear magnetic orders are tried wherever a moment survives, and the relaxation keeps the starting symmetry unless such an order lowers it. All this is at 0 K, for perfectly ordered crystals, without zero-point energy, spin–orbit coupling, a Hubbard U or long-range dispersion forces. VASP gives the energies, forces and stresses, and our own optimiser moves the atoms and the cell, with the stress corrected for the finite cutoff."}, "structure": {"cell": {"a": 3.967, "c": 17.024}, "sites": [["Hf", "4e", 0, 0, 0.1195], ["Al", "4c", 0, 0.5, 0], ["Al", "4d", 0, 0.5, 0.25], ["Al", "4e", 0, 0, 0.375]], "relaxed_in": "AM05", "starting_structure": "a calculated one from the Materials Project", "before_relaxation": {"space_group": "I4/mmm", "cell": {"a": 3.97, "c": 17.086}, "sites": [["Hf", "4e", 0, 0, 0.1194], ["Al", "4c", 0, 0.5, 0], ["Al", "4d", 0, 0.5, 0.25], ["Al", "4e", 0, 0, 0.3751]]}}, "values": {"volume_Å3_per_atom": 16.75, "density_g_per_cm3": 6.43, "formation_energy_eV_per_atom": -0.409, "band_gap_eV": 0.0, "magnetic_order": "none"}, "notes_on_the_results": {"notes": ["Relaxed HfAl₃: space group I4/mmm, 8 atoms in the primitive cell, 16.75 Å³ per atom, 6.43 g/cm³", "Neighbours: Hf has 12 Al (4 at 2.81, 4 at 2.84 and 4 at 2.98 Å) [cuboctahedron]. Al1 has 8 Al (4 at 2.81 and 4 at 2.91 Å) and 4 Hf at 2.84 Å [cuboctahedron]. Al2 has 8 Al (4 at 2.81 and 4 at 2.91 Å) and 4 Hf at 2.98 Å [cuboctahedron]. Al3 has 4 Hf at 2.81 Å and 8 Al at 2.91 Å [cuboctahedron]. The shortest Hf–Hf distance is 3.97 Å.", "Formation energy: −0.409 eV per atom, from hcp Hf (space group P6_3/mmc) and fcc Al (space group Fm-3m).", "Magnetism: no moments survive from a start with parallel spins.", "Band gap (AM05): none, so it is a metal. The density of states at the Fermi level, averaged over about 0.1 eV, is 0.27 per eV per atom."]}, "run_times": {"this_calculation": ["The learned potential PET-MAD, first guess at the structure, which DFT may not use (8 atoms): 7 s on 4 vCPUs (AMD EPYC).", "VASP, AM05 single point, 2 runs (8 atoms): 18 s (75 k-points, spin-polarised, light settings) and 27 s (400 k-points) on 16 vCPUs.", "The learned potential PET-OMat, finite-difference Hessian to precondition DFT's relaxation, 2 runs (8 atoms): 10 to 11 s each on 4 vCPUs (AMD EPYC).", "VASP, AM05 relaxation, 2 runs (8 atoms, 3 steps): 62 s (400 k-points) and 74 s (144 k-points) on 16 vCPUs (AMD EPYC).", "VASP, AM05 single point with band energies (8 atoms, 400 k-points, bands at 87 k-points): 63 s on 16 vCPUs (Intel Xeon).", "Together these used 67 vCPU-minutes."]}}